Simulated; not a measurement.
{"formula": "Ta2O5", "space_group": "C2/c", "property": "a dopant's or impurity's charge states, levels and formation energy", "of": {"defect": "F on O's site", "site": ["O", "8f", 0.1103, 0.4453, 0.9752]}, "series": ["Guests on O's site in Ta2O5 (C2/c)", "F on O's site in different crystals"], "results": {"r²SCAN": {"method": {"name": "r²SCAN supercell at one k-point, searched from several starting structures in PBEsol, corrected for its size, and set against HSE06's band edges, with the energies of the states that are stable or nearly so from a larger supercell of 168 atoms", "program": "VASP 6.6.1 for the supercells and the alignment of the band edges, and our DFT code for the host's permittivities, gap in HSE06 and competing phases, with our own scripts for the search, the relaxations and the size correction", "known_error": "As it's run here, 16 levels of single donors were 0.12 eV from measured ones on average, or 39% of their mean depth. It gave no value for 4 more, which may be the harder ones. The tests of the method as it's run here weren't blind: the calculation, and our rules for which values count, were refined after results on those cases had been seen, though nothing was fitted to them. With earlier builds and no larger supercell, a blind test missed our pass mark on 20 donors, whose depths were 0.15 eV from measured ones on average (75% of the mean depth). Formation energies were checked only for 8 interstitial 3d metals in Si, and were 0.43 eV (16%) from measured ones on average, and mostly too low.", "formation_energies": "They are VASP's, all lowered by 0.08 eV, which is our DFT code's difference from it on single points at a charge of +1, each with its own elements. That is because VASP's PAW files here are lighter."}, "values": {"host_band_gap_in_HSE06_eV": 4.74, "stable_charges": [1, 0], "further_charges_may_be_stable": true, "transition_levels": [{"charges": "+1/0", "rests_on": "the carrier's orbital in the distorted cell without it, which avoids self-interaction", "above_valence_band_eV": 4.26, "below_conduction_band_eV": 0.48, "kind": "electron localised at the defect"}], "formation_energy_with_fermi_level_at_valence_band_top_eV": {"+1": -3.71, "0": 0.56}, "formation_energy_with_fermi_level_in_mid_gap_eV": -1.34, "growth_for_these_energies": {"favours_the_defect": "most", "chemical_potentials_from_elements_at_0_K_eV": {"F": -4.48, "O": -4.29}, "in_equilibrium_with": ["solid Ta₄O₅ (structure by analogy)", "solid Ta₃O₇F from the Materials Project"]}, "unpaired_electrons": {"+1": 0, "0": 1}, "capture_of_a_carrier": {"charge_before": 0, "captures": "hole", "zero_phonon_line_eV": 4.27, "relaxation_energy_eV": 0.61, "mean_phonon_energy_meV": 85, "huang_rhys_factor": 7.1, "classical_barrier_to_nonradiative_capture_eV": 5.5, "emission_peak_if_radiative_eV": 3.66, "emission_width_at_300_K_eV": 0.56}}, "bader_charges": {"method": "Bader's partition of r²SCAN's density in our DFT code, on VASP's structures and spins, in units of e. They are usually much smaller than formal charges.", "by_the_cell's_charge": {"+1": {"guest": -0.75, "atom_that_it_replaces": -1.16, "nearest_neighbours": [{"element": "Ta", "count": 2, "mean_charge": 3.08, "in_the_perfect_crystal": 3.05}]}}}, "second_code": {"method": "Our DFT code repeated the stable states in r²SCAN as single points on VASP's structures and spins, with its own PAW files and its own energies of the elements. It then searched each for a lower electronic state, with the spin free and the atoms held. The structures, the band edges, any change in a larger supercell and any hydrogen-like estimate are taken from the first calculation, so those aren't checked. For a localised carrier only the closed shell at its structure was repeated, since its energy is taken from that.", "levels_above_valence_band": {"(+1/0)": {"VASP_eV": 4.26, "dft_eV": 4.28, "difference_as_percent_of_the_gap": 0.4}}, "formation_energy_from_the_elements_in_mid_gap": {"VASP_eV": -1.44, "dft_eV": -1.52, "difference_as_percent": -5.8}, "search_by_charge": {"+1": "It found no state more than 0.05 eV lower."}}}, "HSE06": {"method": {"name": "HSE06 supercell at one k-point, with the atoms relaxed from where r²SCAN left them after a search in PBEsol, and corrected for its size, with r²SCAN's changes of energy in a larger supercell of 168 atoms", "program": "Our DFT code, after the semilocal runs in VASP 6.6.1, with our own scripts for the search, the relaxations and the size correction", "known_error": "As it's run here, 19 levels of single donors were 0.10 eV from measured ones on average, or 32% of their mean depth. It gave no value for 1 more, which may be the harder ones. The tests of the method as it's run here weren't blind: the calculation, and our rules for which values count, were refined after results on those cases had been seen, though nothing was fitted to them. With an earlier build of VASP, no larger supercell and the atoms held, a blind test missed our pass mark on 20 donors, whose depths were 0.13 eV from measured ones on average (59% of the mean depth)."}, "values": {"host_band_gap_eV": 4.75, "stable_charges": [1, 0], "further_charges_may_be_stable": true, "transition_levels": [{"charges": "+1/0", "above_valence_band_eV": 4.52, "below_conduction_band_eV": 0.23}], "capture_of_a_carrier": {"charge_before": 0, "captures": "hole", "zero_phonon_line_eV": 4.52, "relaxation_energy_eV": 0.69, "mean_phonon_energy_meV": 88, "huang_rhys_factor": 7.9, "classical_barrier_to_nonradiative_capture_eV": 5.26, "emission_peak_if_radiative_eV": 3.82, "emission_width_at_300_K_eV": 0.6}}}, "DD-RSH-CAM": {"method": {"name": "DD-RSH-CAM supercell at one k-point, with the atoms relaxed from where r²SCAN left them after a search in PBEsol, and corrected for its size, with r²SCAN's changes of energy in a larger supercell of 168 atoms", "program": "Our DFT code, after the semilocal runs in VASP 6.6.1, with our own scripts for the search, the relaxations and the size correction", "known_error": "As it's run here, 20 levels of single donors were 0.15 eV from measured ones on average, or 50% of their mean depth, and mostly too deep. The tests of the method as it's run here weren't blind: the calculation, and our rules for which values count, were refined after results on those cases had been seen, though nothing was fitted to them. With an earlier build of VASP, no larger supercell and the atoms held, a blind test missed our pass mark on 17 donors, whose depths were 0.19 eV from measured ones on average (79% of the mean depth)."}, "values": {"host_band_gap_eV": 5.64, "stable_charges": [1, 0], "further_charges_may_be_stable": true, "transition_levels": [{"charges": "+1/0", "above_valence_band_eV": 5.11, "below_conduction_band_eV": 0.53}], "capture_of_a_carrier": {"charge_before": 0, "captures": "hole", "zero_phonon_line_eV": 5.11, "relaxation_energy_eV": 0.91, "mean_phonon_energy_meV": 92, "huang_rhys_factor": 10.0, "classical_barrier_to_nonradiative_capture_eV": 4.82, "emission_peak_if_radiative_eV": 4.2, "emission_width_at_300_K_eV": 0.7}}}}, "agreement": "The functionals r²SCAN, HSE06 and DD-RSH-CAM agree that this defect can turn positive (a donor level), and that it is stable at a charge of +1 and 0. A level counts here however deep it is, and needn't dope the crystal. Further charges may be stable in each. The one level that can be compared is (+1/0): r²SCAN, HSE06 and DD-RSH-CAM put it 90%, 95% and 91% of the way up their gaps, and differ by 5% of the gap. These results aren't independent: the hybrids start from r²SCAN's structures and spins, or from each other's, and try no other charge, and r²SCAN takes HSE06's band edges.", "formation_energy_from_the_elements_in_mid_gap": {"about": "The guest comes from its element at 0 K, and any atom that it replaces returns to its own, so no compound limits their chemical potentials. The Fermi level is in the middle of HSE06's gap, and each method has its own lowest charge there. The elements have r²SCAN's structures and magnetic orders in each method, but for weak moments and moves worth under 0.05 eV, and any change that r²SCAN found in a larger supercell is added in each. Unless it's noted otherwise, the r²SCAN and rev-vdW-DF2 values are VASP's, shifted by our DFT code's difference from it on single points in r²SCAN. The HSE06 value comes from the same code and supercells as its levels, with no dispersion forces. The rev-vdW-DF2 value comes from single points in VASP on r²SCAN's structures and spins, at each charge within 0.5 eV of the lowest in r²SCAN. HSE06's and rev-vdW-DF2's formation energies haven't been checked against measurements.", "r²SCAN": {"program": "VASP, shifted towards our DFT code", "charge": 1, "energy_eV": -1.52}, "HSE06": {"program": "our DFT code", "charge": 1, "energy_eV": -1.59, "by_charge_with_fermi_level_at_valence_band_top_eV": {"+1": -3.97, "0": 0.55}}, "rev-vdW-DF2": {"program": "VASP, shifted towards our DFT code", "charge": 1, "energy_eV": -1.31}, "agreement": {"on_the_sign": "they agree", "spread_eV": 0.28, "spread_as_percent_of_the_mean_size": 19}}, "explaining_quantities": {"about": "These are for the first supercell, and the charges that came out stable, except those whose energy is only an estimate. Each functional relaxes from the last one's structure, and stops once it's predicted to gain under 8 meV more (16 in r²SCAN, after its first step), so distances may be a few hundredths of an Å off its own minimum, or still the last one's. One k-point can split bonds that should be equal, by as much as 6% for a soft centre in a narrow gap, and so a splitting of that size doesn't show a real distortion. A guest's move off its site may be false too. Orbitals are Kohn–Sham ones at the supercell's one k-point, which misses the band edges, and count from that functional's own valence-band top with no correction for the cell's charge, so they aren't transition levels. The nearest atoms needn't all be bonded.", "host_band_edges_on_r²SCAN's_structure_with_the_mean_potentials_aligned": {"r²SCAN": {"valence_band_top_eV": 0.0, "conduction_band_bottom_eV": 3.63}, "HSE06": {"valence_band_top_eV": -0.72, "conduction_band_bottom_eV": 4.02}}, "host_static_permittivity_in_r²SCAN_principal_values": [20.1, 29.1, 47.3], "r²SCAN": {"moments_and_shares": "within VASP's atomic spheres", "nearest_atoms_of_the_replaced_atom_Å": {"Ta": [1.84, 1.99]}, "by_charge": {"+1": {"no_atom_moved_in_this_functional": true, "nearest_atoms_Å": {"Ta": [2.01, 2.14]}, "guest_off_its_site_Å": 0.07, "largest_move_of_a_host_atom_Å": 0.2, "the_cell's_moment_μB": 0, "highest_filled_orbital": {"eV": -0.15, "percent_on_the_guest": 0}, "lowest_empty_orbital": {"eV": 3.7, "percent_on_the_guest": 0}}, "0": {"nearest_atoms_Å": {"Ta": [2.05, 2.12]}, "guest_off_its_site_Å": 0.09, "largest_move_of_a_host_atom_Å": 0.21, "percent_of_the_trapped_carrier_on_the_guest": 2}}}, "HSE06": {"moments_and_shares": "Hirshfeld's and Voronoi's, in our DFT code", "nearest_atoms_of_the_replaced_atom_Å": {"Ta": [1.83, 1.99]}, "by_charge": {"+1": {"nearest_atoms_Å": {"Ta": [2.01, 2.15]}, "guest_off_its_site_Å": 0.07, "largest_move_of_a_host_atom_Å": 0.21, "the_cell's_moment_μB": 0, "highest_filled_orbital": {"eV": -0.15, "percent_on_the_guest": 0}, "lowest_empty_orbital": {"eV": 4.85, "percent_on_the_guest": 1}}, "0": {"nearest_atoms_Å": {"Ta": [2.05, 2.11]}, "guest_off_its_site_Å": 0.09, "largest_move_of_a_host_atom_Å": 0.22, "the_cell's_moment_μB": 1, "moment_on_the_guest_μB": 0.02, "highest_filled_orbital": {"eV": 4.04, "percent_on_the_guest": 4}, "lowest_empty_orbital": {"eV": 4.86, "percent_on_the_guest": 0}}}}, "DD-RSH-CAM": {"moments_and_shares": "Hirshfeld's and Voronoi's, in our DFT code", "nearest_atoms_of_the_replaced_atom_Å": {"Ta": [1.82, 1.98]}, "by_charge": {"+1": {"nearest_atoms_Å": {"Ta": [2.0, 2.14]}, "guest_off_its_site_Å": 0.06, "largest_move_of_a_host_atom_Å": 0.21, "the_cell's_moment_μB": 0, "highest_filled_orbital": {"eV": -0.16, "percent_on_the_guest": 0}, "lowest_empty_orbital": {"eV": 5.75, "percent_on_the_guest": 1}}, "0": {"nearest_atoms_Å": {"Ta": [2.05, 2.08]}, "guest_off_its_site_Å": 0.1, "largest_move_of_a_host_atom_Å": 0.21, "the_cell's_moment_μB": 1, "moment_on_the_guest_μB": 0.03, "highest_filled_orbital": {"eV": 4.13, "percent_on_the_guest": 4}, "lowest_empty_orbital": {"eV": 5.75, "percent_on_the_guest": 0}}}}}, "structure": {"host": {"relaxed_in": "r²SCAN", "relaxed_by": "our DFT code", "cell": {"a": 12.823, "b": 4.867, "c": 5.535, "beta": 103.8}, "sites": [["Ta", "8f", 0.1403, 0.2463, 0.2657], ["O", "4e", 0, 0.1033, 0.25], ["O", "8f", 0.1103, 0.4453, 0.9752], ["O", "8f", 0.2049, 0.0705, 0.6276]], "starting_structure": "a calculated one from the Open Quantum Materials Database"}, "defect_in_r²SCAN": {"supercell_vectors_Å": [[6.411, -7.301, 0.028], [-7.755, -2.434, 5.341], [-5.068, -7.301, -5.397]], "the_16_nearest_atoms_from_the_guest_by_charge_Å": {"+1": [["Ta", 0.04, -1.0, 1.74], ["Ta", 0.78, 1.64, -1.15], ["O", 2.5, 0.64, -0.52], ["O", 1.02, 2.36, 0.83], ["O", -1.04, 2.22, -1.18], ["O", -1.72, -1.6, 1.47], ["O", 1.04, -2.44, 0.82], ["O", -0.63, 0.61, 2.66], ["O", 0.72, 0.57, -2.65], ["O", 1.87, -0.03, 2.15], ["O", -2.84, 0.59, 0.27], ["O", -1.06, -2.59, -1.22], ["O", 1.74, -1.77, -1.86], ["O", -2.17, 0.05, -2.42], ["Ta", -2.83, 1.56, -1.3], ["Ta", 2.9, 1.51, 1.42]], "0": [["Ta", 0.08, -1.02, 1.78], ["Ta", 0.79, 1.62, -1.11], ["O", 2.52, 0.64, -0.49], ["O", -1.03, 2.23, -1.15], ["O", 1.05, 2.36, 0.87], ["O", 0.73, 0.58, -2.62], ["O", -1.74, -1.61, 1.52], ["O", 1.09, -2.45, 0.86], ["O", -0.6, 0.59, 2.71], ["O", -2.83, 0.6, 0.3], ["O", 1.93, -0.02, 2.19], ["O", -1.04, -2.59, -1.18], ["O", 1.75, -1.77, -1.82], ["O", -2.15, 0.05, -2.39], ["Ta", -2.81, 1.55, -1.27], ["Ta", 0.74, -3.3, -1.09]]}}}, "notes": {"on all the methods": ["Charges from +1 to −1 were calculated, in a supercell of 70 atoms whose images lie 9.7 Å apart. There, at one mean-value k-point, away from Γ, VASP relaxed 34 defect structures with PBEsol, and then, with r²SCAN, the best at each charge that the defect held. A relaxation stops, often at its first step in the second functional, once it is predicted to gain under 4 meV more in the first or 8 meV in the second (16 after its first step), and that gain is counted. One that runs out of steps may have up to 50 meV left. The size correction (after Kumagai and Oba) uses a static permittivity of 20 to 47 by axis. Of the structures in PBEsol, 4 began from random distortions on the reported site, at a charge of +1. Where PBEsol left other forms near the best there, the lowest few were relaxed in r²SCAN too. That stage found no clearly lower state that is counted. Each of three sites of O had its own search through the charges. The numbers here are for the site O2, on which the defect costs least in r²SCAN, to within 0.05 eV, at a charge of 0.", "At a charge of −1 the extra electrons spread widely from each of the search's usual starting structures that settled in PBEsol, whose conduction band lies too low. So four distorted starting structures were relaxed again at a k-point where that band lies 0.09 eV higher. None gave a settled structure with those electrons localised in the gap. A DX centre isn't ruled out.", "The levels on the other sites are only for information, and are from r²SCAN's energies in the first supercell, counted from HSE06's valence-band top. On O3 it costs 0.26 eV more in mid-gap, and has (+1/0) shallow, about 0.028 eV from the conduction-band bottom by a hydrogen-like model. On O1 it costs 0.30 eV more in mid-gap, and has (+1/0) at 4.40 eV.", "Only the nearest neighbours are listed, so longer bonds may be left out.", "An element's sites are numbered in the order in which the structure lists them.", "Every value leaves out spin–orbit coupling, which in r²SCAN narrows the host's gap by 0.03 eV (1%).", "The host was relaxed with its symmetry kept. On a coarser k-mesh that both codes took, VASP's gap with the supercell's PAW files differs from our DFT code's in HSE06 by −0.093 eV (−2.0%), and in DD-RSH-CAM by −0.162 eV (−2.9%). The conduction-band bottom is set by our DFT code's gap, so depths below it from VASP's cells would change by as much against VASP's own.", "DD-RSH-CAM's share of exact exchange comes from the electronic permittivity in r²SCAN, and wasn't made self-consistent. Fitted to the screening in the random-phase approximation on r²SCAN's bands, its inverse range is 1.43 Å⁻¹.", "The search can still miss a lower structure. In 91 settled defects of a random sample, twelve further random starting structures at each charge that they held lowered the least energy at some Fermi level by over 0.1 eV in 11, in r²SCAN's first supercell. The median of those falls was 0.4 eV (17% of the gap), and the largest 1.9 eV. Counting unstable charges too, 27 of 424 states fell by over 0.1 eV. This record's values include no such further random structures.", "To scale any error here, 0.1 eV is 2.1% of this crystal's gap in HSE06. The tests and other runs of ours that the methods' notes cite mostly used earlier builds of the programs."], "on r²SCAN": ["Aligned by the mean electrostatic potential, HSE06's valence-band top lies 0.72 eV below r²SCAN's, and its conduction-band bottom 0.39 eV above r²SCAN's, whose gap is 3.63 eV with the supercell's settings. Unless it is said below, a deep level stays put while those edges move, so its depth changes by that edge's shift.", "With r²SCAN, VASP also relaxed the states that are stable or nearly so in a larger supercell, of 168 atoms whose images lie 12.8 Å apart, and corrected them likewise. That changed their energies by +0.01 eV at +1 and −0.01 eV at 0 with the electron trapped. The results include those changes, while the structures and the relaxation that follows a capture are the first cell's. Any other charge takes the change of the nearest one that was repeated without a trapped carrier. Counting from the valence-band top, the first cell alone gave (+1/0) at 4.28 eV.", "At the level (+1/0) the electron is localised on a single Ta (one with 1 F and 5 O neighbours). Its energy is taken from the orbital that it fills, in the distorted cell with that orbital empty, since r²SCAN would spread it out, and moves with the conduction-band bottom from r²SCAN to HSE06. It isn't known whether the defect can turn negative, since no starting structure put a second electron into the first one's distortion.", "At a charge of +1, it has 2 Ta at 2.01 to 2.14 Å, where O had 2 Ta at 1.84 to 1.99 Å. At a charge of 0 the defect has the localised electron. 52% of its orbital is on one Ta, with 18% in all on two more Ta nearby. The first Ta's 5 bonds to O, of 1.88 to 2.11 Å, lengthen by between 0.00 and 0.07 Å, and its bond to F, of 2.01 Å, lengthens by 0.04 Å.", "At a charge of 0 the defect can capture a hole from the valence-band top, which frees 4.27 eV. The atoms then move, by 1.4 amu^½ Å in mass-weighted distance, and give 0.61 eV to phonons, so the emission peaks at 3.66 eV. Of that relaxation, 0.29 eV is the correction for the cell's size, mostly for the ions' polarisation beyond it. The motion and its forces are only those within the cell. By the forces that set off that motion, the phonons' mean energy is 85 meV, and so the Huang–Rhys factor is 7.1. That makes the band 0.54 eV wide at half its height in the cold, and 0.56 eV at 300 K. The two states' parabolas cross 5.5 eV up, which is the classical barrier to capture without light. Any error in HSE06's gap passes into these energies. Stiff modes rule the phonons' mean energy, so the Huang–Rhys factor is a lower bound. The hole is taken from its band's edge, though by this method it first traps itself in this crystal, by 0.50 eV, which would lower the zero-phonon line by as much. In our tests of an earlier version of this method in GaN, emission peaks were 0.15 to 0.9 eV too low, or 4 to 26% of its gap.", "F₂ and O₂ are taken as no richer than at 1000 K and 1 bar, and all else is at 0 K. With the Fermi level less than 3.71 eV above the valence-band top its energy is below zero, so it would form until it had pushed the Fermi level back.", "In such a compound of Ta, HSE06's gap may be too wide as well as too narrow, and the levels' depths err with it. The edges' error also passes into the formation energies of charged states, and of those with a shallow or localised carrier.", "The chemical potentials rest on energies at 0 K in r²SCAN, by our DFT code, of the elements, the host and any competing phases, each relaxed within its symmetry and searched for lower magnetic states in small cells. Those phases were picked from lists of known and predicted crystals by earlier calculations and learned potentials' estimates, so one may have been missed. Unmeasured cells that seem to be only the host with a little of the guest weren't counted.", "The potentials depend on a compound of which our lists have no measured structure. If it isn't really so stable, the defect would usually cost less."], "on HSE06": ["Our DFT code then relaxed the perfect cell and two of the defect's structures in HSE06, on the same lattice. The perfect cell's atoms moved by up to 0.04 Å, which gained 0.10 eV, and the defect's structures were given the same moves beforehand. The valence-band top and the gap of 4.75 eV are HSE06's by our DFT code for the crystal's own cell, whose atoms were relaxed likewise, but on a k-mesh and with its symmetry kept. That widened the gap by 0.01 eV.", "At each structure's end our DFT code searched for a lower electronic state, with the net spin free. The atoms were held in that search, so it can miss a state that is lower only once they have moved. For the states that count it found none more than 0.03 eV lower.", "With r²SCAN, VASP also relaxed the states that are stable or nearly so in a larger supercell, of 168 atoms whose images lie 12.8 Å apart, and corrected them likewise. That changed their energies by +0.01 eV at +1 and −0.01 eV at 0. HSE06 wasn't run in that cell, and its energies at those charges are given the same changes. Any other charge takes the change of the nearest one that was repeated without a trapped carrier. Where its own electron is spread and not trapped, that state takes the change of the one without it.", "As the Fermi level rises through the gap, the defect's charge goes from +1 to 0. (+1/0) lies 4.52 eV above the valence-band top and 0.23 eV below the conduction-band bottom. No negative state was found to be stable in the gap (but no starting structure put a second electron into the first one's distortion).", "Counting from the valence-band top, the study from r²SCAN's energies, in HSE06's gap of 4.74 eV on r²SCAN's structure, has (+1/0) at 4.27 eV. That study's energy at a charge of 0 isn't plain r²SCAN's, whose self-interaction tends to spread a carrier. The trapped electron's energy is taken from its orbital, as calculated in the same structure without that carrier.", "At a charge of +1, it has 2 Ta at 2.01 to 2.15 Å, where O had 2 Ta at 1.83 to 1.99 Å. At a charge of 0, with one unpaired electron and 50% of the atoms' spin on one Ta, it has 2 Ta at 2.05 to 2.11 Å, where O had 2 Ta at 1.83 to 1.99 Å.", "The defect's own relaxation in HSE06 gained 0.01 eV at +1 and 0.01 eV at 0. With self-interaction taken out, the study in r²SCAN traps an electron 0.47 eV from the conduction-band bottom, at a charge of 0. Methods can differ by half an eV or more on such a carrier, even on one structure.", "At a charge of 0 the defect can capture a hole from the valence-band top, which frees 4.52 eV. The atoms then move, by 1.5 amu^½ Å in mass-weighted distance, and give 0.69 eV to phonons, so the emission peaks at 3.82 eV. Of that relaxation, 0.30 eV is the correction for the cell's size, mostly for the ions' polarisation beyond it. The motion and its forces are only those within the cell. By the forces that set off that motion, the phonons' mean energy is 88 meV, and so the Huang–Rhys factor is 7.9. That makes the band 0.58 eV wide at half its height in the cold, and 0.60 eV at 300 K. The two states' parabolas cross 5.3 eV up, which is the classical barrier to capture without light. Any error in HSE06's gap passes into these energies. Stiff modes rule the phonons' mean energy, so the Huang–Rhys factor is a lower bound. This hybrid's light, as it's calculated here, wasn't checked against measurement.", "In such a compound of Ta, HSE06's gap may be too wide as well as too narrow, and the levels' depths err with it."], "on DD-RSH-CAM": ["Our DFT code then relaxed the perfect cell and two of the defect's structures in DD-RSH-CAM, on the same lattice. The perfect cell's atoms moved by up to 0.07 Å, which gained 0.39 eV, and the defect's structures were given the same moves beforehand. The valence-band top and the gap of 5.64 eV are DD-RSH-CAM's by our DFT code for the crystal's own cell, whose atoms were relaxed likewise, but on a k-mesh and with its symmetry kept. That widened the gap by 0.02 eV. DD-RSH-CAM's share of exact exchange falls from 100% at short range to 19% at long range, which is the inverse of the crystal's electronic permittivity, and is half way between at 0.3 Å. Where a band edge is made of d levels whose shell isn't full, DD-RSH-CAM's gap can be far too wide: by 1 to 3 eV in the monoxides from MnO to NiO (Liu et al., 2020, J. Phys.: Condens. Matter 32, 015502). In our tests it is 0.7 eV too wide in TiO₂, whose shell is empty, and in LiCoO₂, whose cobalt has no moment, it is 6.5 eV where HSE06 gives 4.2.", "At each structure's end our DFT code searched for a lower electronic state, with the net spin free. The atoms were held in that search, so it can miss a state that is lower only once they have moved. For the states that count it found none more than 0.03 eV lower.", "With r²SCAN, VASP also relaxed the states that are stable or nearly so in a larger supercell, of 168 atoms whose images lie 12.8 Å apart, and corrected them likewise. That changed their energies by +0.01 eV at +1 and −0.01 eV at 0. DD-RSH-CAM wasn't run in that cell, and its energies at those charges are given the same changes. Any other charge takes the change of the nearest one that was repeated without a trapped carrier. Where its own electron is spread and not trapped, that state takes the change of the one without it.", "As the Fermi level rises through the gap, the defect's charge goes from +1 to 0. (+1/0) lies 5.11 eV above the valence-band top and 0.53 eV below the conduction-band bottom. No negative state was found to be stable in the gap (but no starting structure put a second electron into the first one's distortion).", "Counting from the valence-band top, the study from r²SCAN's energies, in HSE06's gap of 4.7 eV, has (+1/0) at 4.27 eV. That puts (+1/0) 0.47 eV below HSE06's conduction-band bottom. That study's energy at a charge of 0 isn't plain r²SCAN's, whose self-interaction tends to spread a carrier. The trapped electron's energy is taken from its orbital, as calculated in the same structure without that carrier.", "At a charge of +1, it has 2 Ta at 2.00 to 2.14 Å, where O had 2 Ta at 1.82 to 1.98 Å. At a charge of 0, with one unpaired electron and 61% of the atoms' spin on one Ta, it has 2 Ta at 2.05 to 2.08 Å, where O had 2 Ta at 1.82 to 1.98 Å.", "The defect's own relaxation in DD-RSH-CAM gained 0.01 eV at +1 and 0.03 eV at 0. With self-interaction taken out, the study in r²SCAN traps an electron 0.47 eV from the conduction-band bottom, at a charge of 0. Methods can differ by half an eV or more on such a carrier, even on one structure.", "At a charge of 0 the defect can capture a hole from the valence-band top, which frees 5.11 eV. The atoms then move, by 1.6 amu^½ Å in mass-weighted distance, and give 0.91 eV to phonons, so the emission peaks at 4.20 eV. Of that relaxation, 0.33 eV is the correction for the cell's size, mostly for the ions' polarisation beyond it. The motion and its forces are only those within the cell. By the forces that set off that motion, the phonons' mean energy is 92 meV, and so the Huang–Rhys factor is 10.0. That makes the band 0.68 eV wide at half its height in the cold, and 0.70 eV at 300 K. The two states' parabolas cross 4.8 eV up, which is the classical barrier to capture without light. Any error in DD-RSH-CAM's gap passes into these energies. Stiff modes rule the phonons' mean energy, so the Huang–Rhys factor is a lower bound. This hybrid's light, as it's calculated here, wasn't checked against measurement."]}, "run_times": ["HSE06 single point, with a search for lower states, in our DFT code, 2 runs (70 atoms): 199 to 1,244 s each on 8 vCPUs (AMD EPYC, Intel Xeon).", "HSE06 relaxation, with a search for lower states, in our DFT code, 3 runs (70 atoms): 757 to 3,281 s each on 8 vCPUs (Intel Xeon).", "HSE06 band edges of the host in our DFT code (14 atoms): 24 s on 16 vCPUs (AMD EPYC).", "HSE06 relaxation of the host's own cell in our DFT code (14 atoms): 191 s on 8 vCPUs (Intel Xeon).", "HSE06 band edges of the host in our DFT code (14 atoms): 157 s on 8 vCPUs (Intel Xeon).", "DD-RSH-CAM single point, with a search for lower states, in our DFT code, 2 runs (70 atoms): 1,551 to 1,752 s each on 8 vCPUs (Intel Xeon).", "DD-RSH-CAM relaxation, with a search for lower states, in our DFT code, 3 runs (70 atoms): 450 to 3,068 s each on 8 vCPUs (AMD EPYC, Intel Xeon).", "DD-RSH-CAM band edges of the host in our DFT code (14 atoms): 86 s on 16 vCPUs (AMD EPYC).", "DD-RSH-CAM relaxation of the host's own cell in our DFT code (14 atoms): 487 s on 8 vCPUs (Intel Xeon).", "DD-RSH-CAM band edges of the host in our DFT code (14 atoms): 159 s on 8 vCPUs (AMD EPYC).", "HSE06 single point of a reference in our DFT code, 2 runs (2 atoms): 5 to 10 s each on 8 vCPUs (AMD EPYC).", "r²SCAN single point, with a search for lower states, in our DFT code, 3 runs (70 atoms): 53 to 161 s each on 8 vCPUs (AMD EPYC, Intel Xeon).", "r²SCAN single point of a reference in our DFT code, 2 runs (2 atoms): 5 to 12 s each on 8 vCPUs (AMD EPYC)."]}